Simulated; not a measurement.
{"formula": "LaAl12O19", "space_group": "P6_3mc", "property": "shifts of the vibrations at Γ with pressure", "method": {"name": "harmonic modes at Γ, from force constants by displacements in r²SCAN, in cells with 2% less and more volume, with the shape and atoms relaxed, in the same magnetic order", "program": "The DFT code, with our own scripts for the modes and their slopes", "known_error": "In our only test on a metal, Sb, the slope was nearly twice the measured one, while in 14 insulators without moments, half of 62 measured slopes, all under 10 cm⁻¹ per GPa, were met within 0.4."}, "notes": ["A Grüneisen parameter is −d ln ν/d ln V, and a slope is that times the frequency over the bulk modulus, both at zero pressure and 0 K.", "In our tests, two codes' Grüneisen parameters differed by up to 0.15 for lines above 170 cm⁻¹, and mostly by up to 0.4 for those from 90 to 150, and none under 90 was compared. For a line near 90 cm⁻¹ that pressure softens fast, they were −5.9 and −4.4.", "In our tests on 20 non-magnetic metals in r²SCAN, 1.5 times the k-points along each axis changed the highest line's Grüneisen parameter by 3% or less in 18, and by 10 and 14% in the other two.", "The magnetic order lowers the symmetry, and so splits some lines. Their means are given.", "The k-points can move a metal's low modes far: in our tests a denser mesh raised one by half in one metal, and made a large imaginary one real in another.", "The remaining notes are on the crystal's structure and ground state.", "Without a U, r²SCAN can turn an insulating oxide or halide with moments into a metal.", "r²SCAN can give a metal moments that are too large, or that the real one lacks, and can choose the wrong order."], "caution": "Some of these results are doubtful; see the notes after them.", "values": {"highest_mode_slope_cm-1_per_GPa": 4.7, "highest_mode_gruneisen_parameter": 1.17, "least_gruneisen_parameter_of_modes_from_50_cm-1": -2.44, "modes": [{"frequency_cm-1": 68, "symmetry": "E2", "allowed_in": "Raman", "gruneisen_parameter": 1.6, "slope_cm-1_per_GPa": 0.5, "kinetic_energy_and_motion": "La 56%, Al 24%, O 20%"}, {"frequency_cm-1": 75, "symmetry": "E2", "allowed_in": "Raman", "gruneisen_parameter": 2.3, "slope_cm-1_per_GPa": 0.8, "kinetic_energy_and_motion": "Al 50%, O 46%"}, {"frequency_cm-1": 101, "symmetry": "E1", "allowed_in": "Raman and infrared", "gruneisen_parameter": 2.6, "slope_cm-1_per_GPa": 1.3, "kinetic_energy_and_motion": "La 77%"}, {"frequency_cm-1": 109, "symmetry": "B1", "allowed_in": "neither Raman nor infrared", "gruneisen_parameter": 0.8, "slope_cm-1_per_GPa": 0.4, "kinetic_energy_and_motion": "Al 36%, La 35%, O 29%"}, {"frequency_cm-1": 119, "symmetry": "B1", "allowed_in": "neither Raman nor infrared", "gruneisen_parameter": 2.0, "slope_cm-1_per_GPa": 1.1, "kinetic_energy_and_motion": "La 57%, O 22%, Al 22%"}, {"frequency_cm-1": 124, "symmetry": "E2", "allowed_in": "Raman", "gruneisen_parameter": 2.0, "slope_cm-1_per_GPa": 1.2, "kinetic_energy_and_motion": "La 37%, O 32%, Al 31%"}, {"frequency_cm-1": 130, "symmetry": "A1", "allowed_in": "Raman and infrared", "gruneisen_parameter": 3.4, "slope_cm-1_per_GPa": 2.1, "kinetic_energy_and_motion": "La 79%"}, {"frequency_cm-1": 136, "symmetry": "E1", "allowed_in": "Raman and infrared", "gruneisen_parameter": 1.5, "slope_cm-1_per_GPa": 1.0, "kinetic_energy_and_motion": "Al 53%, O 46%"}, {"frequency_cm-1": 171, "symmetry": "B1", "allowed_in": "neither Raman nor infrared", "gruneisen_parameter": 1.2, "slope_cm-1_per_GPa": 1.0, "kinetic_energy_and_motion": "O 49%, Al 45%"}, {"frequency_cm-1": 198, "symmetry": "E1", "allowed_in": "Raman and infrared", "gruneisen_parameter": 1.78, "slope_cm-1_per_GPa": 1.7, "kinetic_energy_and_motion": "O 51%, Al 47%"}, {"frequency_cm-1": 203, "symmetry": "A2", "allowed_in": "neither Raman nor infrared", "gruneisen_parameter": 1.29, "slope_cm-1_per_GPa": 1.3, "kinetic_energy_and_motion": "O 71%, Al 29%"}, {"frequency_cm-1": 204, "symmetry": "B2", "allowed_in": "neither Raman nor infrared", "gruneisen_parameter": 1.11, "slope_cm-1_per_GPa": 1.1, "kinetic_energy_and_motion": "O 71%, Al 29%"}, {"frequency_cm-1": 206, "symmetry": "A1", "allowed_in": "Raman and infrared", "gruneisen_parameter": -2.44, "slope_cm-1_per_GPa": -2.5, "kinetic_energy_and_motion": "Al 67%, O 31%"}, {"frequency_cm-1": 224, "symmetry": "E2", "allowed_in": "Raman", "gruneisen_parameter": 1.9, "slope_cm-1_per_GPa": 2.1, "kinetic_energy_and_motion": "O 55%, Al 44%"}, {"frequency_cm-1": 234, "symmetry": "E2", "allowed_in": "Raman", "gruneisen_parameter": 1.38, "slope_cm-1_per_GPa": 1.6, "kinetic_energy_and_motion": "O 52%, Al 48%"}, {"frequency_cm-1": 238, "symmetry": "B2", "allowed_in": "neither Raman nor infrared", "gruneisen_parameter": 1.95, "slope_cm-1_per_GPa": 2.3, "kinetic_energy_and_motion": "Al 72%, O 28%"}, {"frequency_cm-1": 240, "symmetry": "A2", "allowed_in": "neither Raman nor infrared", "gruneisen_parameter": 1.64, "slope_cm-1_per_GPa": 1.9, "kinetic_energy_and_motion": "Al 74%, O 26%"}, {"frequency_cm-1": 254, "symmetry": "E1", "allowed_in": "Raman and infrared", "gruneisen_parameter": 1.5, "slope_cm-1_per_GPa": 1.9, "kinetic_energy_and_motion": "O 63%, Al 37%"}, {"frequency_cm-1": 262, "symmetry": "A2", "allowed_in": "neither Raman nor infrared", "gruneisen_parameter": 1.52, "slope_cm-1_per_GPa": 1.9, "kinetic_energy_and_motion": "O 51%, Al 49%"}, {"frequency_cm-1": 262, "symmetry": "B2", "allowed_in": "neither Raman nor infrared", "gruneisen_parameter": 1.39, "slope_cm-1_per_GPa": 1.8, "kinetic_energy_and_motion": "Al 51%, O 49%"}, {"frequency_cm-1": 263, "symmetry": "B1", "allowed_in": "neither Raman nor infrared", "gruneisen_parameter": -2.17, "slope_cm-1_per_GPa": -2.8, "kinetic_energy_and_motion": "Al 81%, O 19%"}, {"frequency_cm-1": 276, "symmetry": "A1", "allowed_in": "Raman and infrared", "gruneisen_parameter": 0.42, "slope_cm-1_per_GPa": 0.6, "kinetic_energy_and_motion": "Al 56%, O 44%"}, {"frequency_cm-1": 281, "symmetry": "E2", "allowed_in": "Raman", "gruneisen_parameter": 0.86, "slope_cm-1_per_GPa": 1.2, "kinetic_energy_and_motion": "Al 61%, O 39%"}, {"frequency_cm-1": 283, "symmetry": "E1", "allowed_in": "Raman and infrared", "gruneisen_parameter": 0.74, "slope_cm-1_per_GPa": 1.0, "kinetic_energy_and_motion": "O 52%, Al 48%"}, {"frequency_cm-1": 287, "symmetry": "E2", "allowed_in": "Raman", "gruneisen_parameter": 0.87, "slope_cm-1_per_GPa": 1.2, "kinetic_energy_and_motion": "O 53%, Al 46%"}, {"frequency_cm-1": 291, "symmetry": "E1", "allowed_in": "Raman and infrared", "gruneisen_parameter": 0.79, "slope_cm-1_per_GPa": 1.1, "kinetic_energy_and_motion": "Al 69%, O 30%"}, {"frequency_cm-1": 305, "symmetry": "B1", "allowed_in": "neither Raman nor infrared", "gruneisen_parameter": 0.46, "slope_cm-1_per_GPa": 0.7, "kinetic_energy_and_motion": "Al 75%, O 25%"}, {"frequency_cm-1": 313, "symmetry": "A1", "allowed_in": "Raman and infrared", "gruneisen_parameter": 1.06, "slope_cm-1_per_GPa": 1.6, "kinetic_energy_and_motion": "Al 68%, O 32%"}, {"frequency_cm-1": 315, "symmetry": "E1", "allowed_in": "Raman and infrared", "gruneisen_parameter": 2.02, "slope_cm-1_per_GPa": 3.1, "kinetic_energy_and_motion": "Al 71%, O 29%"}, {"frequency_cm-1": 317, "symmetry": "E2", "allowed_in": "Raman", "gruneisen_parameter": 1.6, "slope_cm-1_per_GPa": 2.5, "kinetic_energy_and_motion": "Al 65%, O 35%"}, {"frequency_cm-1": 323, "symmetry": "E2", "allowed_in": "Raman", "gruneisen_parameter": 1.01, "slope_cm-1_per_GPa": 1.6, "kinetic_energy_and_motion": "O 51%, Al 49%"}, {"frequency_cm-1": 324, "symmetry": "E1", "allowed_in": "Raman and infrared", "gruneisen_parameter": 0.9, "slope_cm-1_per_GPa": 1.4, "kinetic_energy_and_motion": "Al 60%, O 40%"}, {"frequency_cm-1": 325, "symmetry": "B2", "allowed_in": "neither Raman nor infrared", "gruneisen_parameter": 1.38, "slope_cm-1_per_GPa": 2.2, "kinetic_energy_and_motion": "O 96%"}, {"frequency_cm-1": 325, "symmetry": "A2", "allowed_in": "neither Raman nor infrared", "gruneisen_parameter": 1.39, "slope_cm-1_per_GPa": 2.2, "kinetic_energy_and_motion": "O 96%"}, {"frequency_cm-1": 326, "symmetry": "A1", "allowed_in": "Raman and infrared", "gruneisen_parameter": 0.82, "slope_cm-1_per_GPa": 1.3, "kinetic_energy_and_motion": "Al 63%, O 37%"}, {"frequency_cm-1": 329, "symmetry": "E2", "allowed_in": "Raman", "gruneisen_parameter": 0.82, "slope_cm-1_per_GPa": 1.3, "kinetic_energy_and_motion": "Al 71%, O 29%"}, {"frequency_cm-1": 335, "symmetry": "E1", "allowed_in": "Raman and infrared", "gruneisen_parameter": 1.13, "slope_cm-1_per_GPa": 1.9, "kinetic_energy_and_motion": "O 55%, Al 45%"}, {"frequency_cm-1": 339, "symmetry": "B1", "allowed_in": "neither Raman nor infrared", "gruneisen_parameter": 0.51, "slope_cm-1_per_GPa": 0.8, "kinetic_energy_and_motion": "Al 64%, O 36%"}, {"frequency_cm-1": 340, "symmetry": "E1", "allowed_in": "Raman and infrared", "gruneisen_parameter": 1.39, "slope_cm-1_per_GPa": 2.3, "kinetic_energy_and_motion": "O 55%, Al 45%"}, {"frequency_cm-1": 345, "symmetry": "A1", "allowed_in": "Raman and infrared", "gruneisen_parameter": 0.42, "slope_cm-1_per_GPa": 0.7, "kinetic_energy_and_motion": "Al 69%, O 31%"}, {"frequency_cm-1": 348, "symmetry": "E2", "allowed_in": "Raman", "gruneisen_parameter": 0.95, "slope_cm-1_per_GPa": 1.6, "kinetic_energy_and_motion": "O 79%, Al 21%"}, {"frequency_cm-1": 351, "symmetry": "E1", "allowed_in": "Raman and infrared", "gruneisen_parameter": 0.8, "slope_cm-1_per_GPa": 1.4, "kinetic_energy_and_motion": "O 74%, Al 26%"}, {"frequency_cm-1": 357, "symmetry": "E2", "allowed_in": "Raman", "gruneisen_parameter": 1.52, "slope_cm-1_per_GPa": 2.6, "kinetic_energy_and_motion": "O 58%, Al 42%"}, {"frequency_cm-1": 365, "symmetry": "E1", "allowed_in": "Raman and infrared", "gruneisen_parameter": 1.14, "slope_cm-1_per_GPa": 2.0, "kinetic_energy_and_motion": "O 55%, Al 45%"}, {"frequency_cm-1": 368, "symmetry": "B1", "allowed_in": "neither Raman nor infrared", "gruneisen_parameter": 1.01, "slope_cm-1_per_GPa": 1.8, "kinetic_energy_and_motion": "Al 55%, O 45%"}, {"frequency_cm-1": 377, "symmetry": "E2", "allowed_in": "Raman", "gruneisen_parameter": 1.18, "slope_cm-1_per_GPa": 2.2, "kinetic_energy_and_motion": "O 50%, Al 50%"}, {"frequency_cm-1": 380, "symmetry": "E1", "allowed_in": "Raman and infrared", "gruneisen_parameter": 0.73, "slope_cm-1_per_GPa": 1.4, "kinetic_energy_and_motion": "O 71%, Al 29%"}, {"frequency_cm-1": 381, "symmetry": "E2", "allowed_in": "Raman", "gruneisen_parameter": 0.87, "slope_cm-1_per_GPa": 1.6, "kinetic_energy_and_motion": "O 73%, Al 27%"}, {"frequency_cm-1": 386, "symmetry": "A2", "allowed_in": "neither Raman nor infrared", "gruneisen_parameter": 1.16, "slope_cm-1_per_GPa": 2.2, "kinetic_energy_and_motion": "O 99%"}, {"frequency_cm-1": 386, "symmetry": "B2", "allowed_in": "neither Raman nor infrared", "gruneisen_parameter": 1.17, "slope_cm-1_per_GPa": 2.2, "kinetic_energy_and_motion": "O 99%"}, {"frequency_cm-1": 400, "symmetry": "E2", "allowed_in": "Raman", "gruneisen_parameter": 1.35, "slope_cm-1_per_GPa": 2.6, "kinetic_energy_and_motion": "O 67%, Al 32%"}, {"frequency_cm-1": 404, "symmetry": "E1", "allowed_in": "Raman and infrared", "gruneisen_parameter": 1.22, "slope_cm-1_per_GPa": 2.4, "kinetic_energy_and_motion": "O 56%, Al 44%"}, {"frequency_cm-1": 417, "symmetry": "E2", "allowed_in": "Raman", "gruneisen_parameter": 1.43, "slope_cm-1_per_GPa": 2.9, "kinetic_energy_and_motion": "O 66%, Al 34%"}, {"frequency_cm-1": 420, "symmetry": "E1", "allowed_in": "Raman and infrared", "gruneisen_parameter": 1.56, "slope_cm-1_per_GPa": 3.2, "kinetic_energy_and_motion": "O 84%, Al 16%"}, {"frequency_cm-1": 422, "symmetry": "A1", "allowed_in": "Raman and infrared", "gruneisen_parameter": 1.63, "slope_cm-1_per_GPa": 3.4, "kinetic_energy_and_motion": "O 59%, Al 41%"}, {"frequency_cm-1": 428, "symmetry": "B1", "allowed_in": "neither Raman nor infrared", "gruneisen_parameter": 1.48, "slope_cm-1_per_GPa": 3.1, "kinetic_energy_and_motion": "O 59%, Al 41%"}, {"frequency_cm-1": 431, "symmetry": "E2", "allowed_in": "Raman", "gruneisen_parameter": 1.05, "slope_cm-1_per_GPa": 2.2, "kinetic_energy_and_motion": "O 53%, Al 47%"}, {"frequency_cm-1": 439, "symmetry": "B1", "allowed_in": "neither Raman nor infrared", "gruneisen_parameter": 0.95, "slope_cm-1_per_GPa": 2.0, "kinetic_energy_and_motion": "O 80%, Al 20%"}, {"frequency_cm-1": 445, "symmetry": "A1", "allowed_in": "Raman and infrared", "gruneisen_parameter": 0.97, "slope_cm-1_per_GPa": 2.1, "kinetic_energy_and_motion": "O 62%, Al 38%"}, {"frequency_cm-1": 451, "symmetry": "E1", "allowed_in": "Raman and infrared", "gruneisen_parameter": 1.41, "slope_cm-1_per_GPa": 3.1, "kinetic_energy_and_motion": "O 61%, Al 39%"}, {"frequency_cm-1": 454, "symmetry": "E1", "allowed_in": "Raman and infrared", "gruneisen_parameter": 1.32, "slope_cm-1_per_GPa": 2.9, "kinetic_energy_and_motion": "O 53%, Al 47%"}, {"frequency_cm-1": 461, "symmetry": "B1", "allowed_in": "neither Raman nor infrared", "gruneisen_parameter": 1.42, "slope_cm-1_per_GPa": 3.2, "kinetic_energy_and_motion": "O 50%, Al 50%"}, {"frequency_cm-1": 467, "symmetry": "A1", "allowed_in": "Raman and infrared", "gruneisen_parameter": 1.08, "slope_cm-1_per_GPa": 2.5, "kinetic_energy_and_motion": "O 80%, Al 20%"}, {"frequency_cm-1": 472, "symmetry": "E2", "allowed_in": "Raman", "gruneisen_parameter": 1.53, "slope_cm-1_per_GPa": 3.5, "kinetic_energy_and_motion": "O 65%, Al 35%"}, {"frequency_cm-1": 487, "symmetry": "B1", "allowed_in": "neither Raman nor infrared", "gruneisen_parameter": 0.95, "slope_cm-1_per_GPa": 2.3, "kinetic_energy_and_motion": "O 55%, Al 45%"}, {"frequency_cm-1": 491, "symmetry": "A1", "allowed_in": "Raman and infrared", "gruneisen_parameter": 1.33, "slope_cm-1_per_GPa": 3.2, "kinetic_energy_and_motion": "Al 57%, O 43%"}, {"frequency_cm-1": 501, "symmetry": "E2", "allowed_in": "Raman", "gruneisen_parameter": 1.42, "slope_cm-1_per_GPa": 3.5, "kinetic_energy_and_motion": "O 72%, Al 28%; stretches Al–O"}, {"frequency_cm-1": 502, "symmetry": "E1", "allowed_in": "Raman and infrared", "gruneisen_parameter": 1.11, "slope_cm-1_per_GPa": 2.7, "kinetic_energy_and_motion": "O 79%, Al 21%"}, {"frequency_cm-1": 503, "symmetry": "E2", "allowed_in": "Raman", "gruneisen_parameter": 1.22, "slope_cm-1_per_GPa": 3.0, "kinetic_energy_and_motion": "O 72%, Al 28%; stretches Al–O"}, {"frequency_cm-1": 506, "symmetry": "A1", "allowed_in": "Raman and infrared", "gruneisen_parameter": 0.66, "slope_cm-1_per_GPa": 1.6, "kinetic_energy_and_motion": "O 56%, Al 44%"}, {"frequency_cm-1": 507, "symmetry": "B1", "allowed_in": "neither Raman nor infrared", "gruneisen_parameter": 0.65, "slope_cm-1_per_GPa": 1.6, "kinetic_energy_and_motion": "O 75%, Al 25%"}, {"frequency_cm-1": 510, "symmetry": "E1", "allowed_in": "Raman and infrared", "gruneisen_parameter": 1.61, "slope_cm-1_per_GPa": 4.0, "kinetic_energy_and_motion": "O 57%, Al 43%; stretches Al–O"}, {"frequency_cm-1": 534, "symmetry": "E1", "allowed_in": "Raman and infrared", "gruneisen_parameter": 1.09, "slope_cm-1_per_GPa": 2.8, "kinetic_energy_and_motion": "O 76%, Al 24%"}, {"frequency_cm-1": 535, "symmetry": "E2", "allowed_in": "Raman", "gruneisen_parameter": 1.04, "slope_cm-1_per_GPa": 2.7, "kinetic_energy_and_motion": "O 74%, Al 26%"}, {"frequency_cm-1": 536, "symmetry": "A1", "allowed_in": "Raman and infrared", "gruneisen_parameter": 1.63, "slope_cm-1_per_GPa": 4.3, "kinetic_energy_and_motion": "O 65%, Al 34%; stretches Al–O"}, {"frequency_cm-1": 540, "symmetry": "B1", "allowed_in": "neither Raman nor infrared", "gruneisen_parameter": 1.62, "slope_cm-1_per_GPa": 4.3, "kinetic_energy_and_motion": "Al 77%, O 23%; stretches Al–O"}, {"frequency_cm-1": 548, "symmetry": "B1", "allowed_in": "neither Raman nor infrared", "gruneisen_parameter": 1.66, "slope_cm-1_per_GPa": 4.4, "kinetic_energy_and_motion": "O 59%, Al 41%; stretches Al–O"}, {"frequency_cm-1": 552, "symmetry": "E1", "allowed_in": "Raman and infrared", "gruneisen_parameter": 1.36, "slope_cm-1_per_GPa": 3.7, "kinetic_energy_and_motion": "O 64%, Al 36%; stretches Al–O"}, {"frequency_cm-1": 552, "symmetry": "A1", "allowed_in": "Raman and infrared", "gruneisen_parameter": 1.71, "slope_cm-1_per_GPa": 4.6, "kinetic_energy_and_motion": "Al 55%, O 45%; stretches Al–O"}, {"frequency_cm-1": 553, "symmetry": "E2", "allowed_in": "Raman", "gruneisen_parameter": 1.36, "slope_cm-1_per_GPa": 3.7, "kinetic_energy_and_motion": "O 64%, Al 36%; stretches Al–O"}, {"frequency_cm-1": 582, "symmetry": "E1", "allowed_in": "Raman and infrared", "gruneisen_parameter": 0.6, "slope_cm-1_per_GPa": 1.7, "kinetic_energy_and_motion": "O 54%, Al 46%"}, {"frequency_cm-1": 585, "symmetry": "B2", "allowed_in": "neither Raman nor infrared", "gruneisen_parameter": 1.98, "slope_cm-1_per_GPa": 5.7, "kinetic_energy_and_motion": "O 79%, Al 21%; stretches Al–O"}, {"frequency_cm-1": 585, "symmetry": "A2", "allowed_in": "neither Raman nor infrared", "gruneisen_parameter": 1.98, "slope_cm-1_per_GPa": 5.7, "kinetic_energy_and_motion": "O 79%, Al 21%; stretches Al–O"}, {"frequency_cm-1": 587, "symmetry": "E2", "allowed_in": "Raman", "gruneisen_parameter": 0.71, "slope_cm-1_per_GPa": 2.0, "kinetic_energy_and_motion": "Al 50%, O 49%"}, {"frequency_cm-1": 591, "symmetry": "E2", "allowed_in": "Raman", "gruneisen_parameter": 1.04, "slope_cm-1_per_GPa": 3.0, "kinetic_energy_and_motion": "Al 60%, O 40%"}, {"frequency_cm-1": 592, "symmetry": "E1", "allowed_in": "Raman and infrared", "gruneisen_parameter": 1.07, "slope_cm-1_per_GPa": 3.1, "kinetic_energy_and_motion": "Al 59%, O 41%"}, {"frequency_cm-1": 594, "symmetry": "A2", "allowed_in": "neither Raman nor infrared", "gruneisen_parameter": 1.62, "slope_cm-1_per_GPa": 4.7, "kinetic_energy_and_motion": "O 77%, Al 23%; stretches Al–O"}, {"frequency_cm-1": 594, "symmetry": "B2", "allowed_in": "neither Raman nor infrared", "gruneisen_parameter": 1.62, "slope_cm-1_per_GPa": 4.7, "kinetic_energy_and_motion": "O 77%, Al 23%; stretches Al–O"}, {"frequency_cm-1": 604, "symmetry": "E1", "allowed_in": "Raman and infrared", "gruneisen_parameter": 1.07, "slope_cm-1_per_GPa": 3.2, "kinetic_energy_and_motion": "O 67%, Al 33%; stretches Al–O"}, {"frequency_cm-1": 604, "symmetry": "E2", "allowed_in": "Raman", "gruneisen_parameter": 1.07, "slope_cm-1_per_GPa": 3.2, "kinetic_energy_and_motion": "O 67%, Al 33%; stretches Al–O"}, {"frequency_cm-1": 623, "symmetry": "A1", "allowed_in": "Raman and infrared", "gruneisen_parameter": 1.1, "slope_cm-1_per_GPa": 3.3, "kinetic_energy_and_motion": "O 81%, Al 19%; stretches Al–O"}, {"frequency_cm-1": 623, "symmetry": "B1", "allowed_in": "neither Raman nor infrared", "gruneisen_parameter": 0.92, "slope_cm-1_per_GPa": 2.8, "kinetic_energy_and_motion": "O 89%"}, {"frequency_cm-1": 636, "symmetry": "E2", "allowed_in": "Raman", "gruneisen_parameter": 1.75, "slope_cm-1_per_GPa": 5.4, "kinetic_energy_and_motion": "O 78%, Al 22%; stretches Al–O"}, {"frequency_cm-1": 637, "symmetry": "E1", "allowed_in": "Raman and infrared", "gruneisen_parameter": 1.74, "slope_cm-1_per_GPa": 5.4, "kinetic_energy_and_motion": "O 77%, Al 23%; stretches Al–O"}, {"frequency_cm-1": 645, "symmetry": "B1", "allowed_in": "neither Raman nor infrared", "gruneisen_parameter": 1.22, "slope_cm-1_per_GPa": 3.8, "kinetic_energy_and_motion": "O 57%, Al 43%; stretches Al–O"}, {"frequency_cm-1": 649, "symmetry": "A1", "allowed_in": "Raman and infrared", "gruneisen_parameter": 1.0, "slope_cm-1_per_GPa": 3.2, "kinetic_energy_and_motion": "Al 63%, O 37%; stretches Al–O"}, {"frequency_cm-1": 653, "symmetry": "E1", "allowed_in": "Raman and infrared", "gruneisen_parameter": 1.48, "slope_cm-1_per_GPa": 4.7, "kinetic_energy_and_motion": "O 82%, Al 18%; stretches Al–O"}, {"frequency_cm-1": 653, "symmetry": "E2", "allowed_in": "Raman", "gruneisen_parameter": 1.52, "slope_cm-1_per_GPa": 4.8, "kinetic_energy_and_motion": "O 81%, Al 19%; stretches Al–O"}, {"frequency_cm-1": 655, "symmetry": "A1", "allowed_in": "Raman and infrared", "gruneisen_parameter": 1.18, "slope_cm-1_per_GPa": 3.8, "kinetic_energy_and_motion": "O 68%, Al 32%; stretches Al–O"}, {"frequency_cm-1": 658, "symmetry": "B1", "allowed_in": "neither Raman nor infrared", "gruneisen_parameter": 1.43, "slope_cm-1_per_GPa": 4.6, "kinetic_energy_and_motion": "O 50%, Al 50%; stretches Al–O"}, {"frequency_cm-1": 660, "symmetry": "E2", "allowed_in": "Raman", "gruneisen_parameter": 1.45, "slope_cm-1_per_GPa": 4.7, "kinetic_energy_and_motion": "O 74%, Al 26%; stretches Al–O"}, {"frequency_cm-1": 661, "symmetry": "E1", "allowed_in": "Raman and infrared", "gruneisen_parameter": 1.48, "slope_cm-1_per_GPa": 4.8, "kinetic_energy_and_motion": "O 72%, Al 28%; stretches Al–O"}, {"frequency_cm-1": 667, "symmetry": "B1", "allowed_in": "neither Raman nor infrared", "gruneisen_parameter": 1.1, "slope_cm-1_per_GPa": 3.6, "kinetic_energy_and_motion": "Al 53%, O 47%; stretches Al–O"}, {"frequency_cm-1": 667, "symmetry": "A1", "allowed_in": "Raman and infrared", "gruneisen_parameter": 0.98, "slope_cm-1_per_GPa": 3.2, "kinetic_energy_and_motion": "O 53%, Al 47%; stretches Al–O"}, {"frequency_cm-1": 673, "symmetry": "E2", "allowed_in": "Raman", "gruneisen_parameter": 1.46, "slope_cm-1_per_GPa": 4.8, "kinetic_energy_and_motion": "O 77%, Al 23%; stretches Al–O"}, {"frequency_cm-1": 674, "symmetry": "E1", "allowed_in": "Raman and infrared", "gruneisen_parameter": 1.48, "slope_cm-1_per_GPa": 4.9, "kinetic_energy_and_motion": "O 77%, Al 23%; stretches Al–O"}, {"frequency_cm-1": 684, "symmetry": "B1", "allowed_in": "neither Raman nor infrared", "gruneisen_parameter": 0.96, "slope_cm-1_per_GPa": 3.2, "kinetic_energy_and_motion": "O 59%, Al 40%; stretches Al–O"}, {"frequency_cm-1": 686, "symmetry": "A1", "allowed_in": "Raman and infrared", "gruneisen_parameter": 1.16, "slope_cm-1_per_GPa": 3.9, "kinetic_energy_and_motion": "Al 57%, O 43%; stretches Al–O"}, {"frequency_cm-1": 697, "symmetry": "E1", "allowed_in": "Raman and infrared", "gruneisen_parameter": 1.65, "slope_cm-1_per_GPa": 5.6, "kinetic_energy_and_motion": "O 71%, Al 29%; stretches Al–O"}, {"frequency_cm-1": 698, "symmetry": "E2", "allowed_in": "Raman", "gruneisen_parameter": 1.58, "slope_cm-1_per_GPa": 5.4, "kinetic_energy_and_motion": "O 72%, Al 28%; stretches Al–O"}, {"frequency_cm-1": 700, "symmetry": "B1", "allowed_in": "neither Raman nor infrared", "gruneisen_parameter": 0.62, "slope_cm-1_per_GPa": 2.1, "kinetic_energy_and_motion": "Al 67%, O 32%; stretches Al–O"}, {"frequency_cm-1": 705, "symmetry": "A1", "allowed_in": "Raman and infrared", "gruneisen_parameter": 0.77, "slope_cm-1_per_GPa": 2.7, "kinetic_energy_and_motion": "Al 57%, O 43%; stretches Al–O"}, {"frequency_cm-1": 710, "symmetry": "E1", "allowed_in": "Raman and infrared", "gruneisen_parameter": 1.22, "slope_cm-1_per_GPa": 4.2, "kinetic_energy_and_motion": "O 80%, Al 20%; stretches Al–O"}, {"frequency_cm-1": 711, "symmetry": "E2", "allowed_in": "Raman", "gruneisen_parameter": 1.33, "slope_cm-1_per_GPa": 4.6, "kinetic_energy_and_motion": "O 76%, Al 24%; stretches Al–O"}, {"frequency_cm-1": 723, "symmetry": "E2", "allowed_in": "Raman", "gruneisen_parameter": 1.0, "slope_cm-1_per_GPa": 3.5, "kinetic_energy_and_motion": "O 83%, Al 17%; stretches Al–O"}, {"frequency_cm-1": 724, "symmetry": "E1", "allowed_in": "Raman and infrared", "gruneisen_parameter": 1.05, "slope_cm-1_per_GPa": 3.7, "kinetic_energy_and_motion": "O 80%, Al 20%; stretches Al–O"}, {"frequency_cm-1": 743, "symmetry": "B1", "allowed_in": "neither Raman nor infrared", "gruneisen_parameter": 1.13, "slope_cm-1_per_GPa": 4.1, "kinetic_energy_and_motion": "O 92%; stretches Al–O"}, {"frequency_cm-1": 744, "symmetry": "A1", "allowed_in": "Raman and infrared", "gruneisen_parameter": 1.24, "slope_cm-1_per_GPa": 4.5, "kinetic_energy_and_motion": "O 95%; stretches Al–O"}, {"frequency_cm-1": 751, "symmetry": "A1", "allowed_in": "Raman and infrared", "gruneisen_parameter": 1.37, "slope_cm-1_per_GPa": 5.0, "kinetic_energy_and_motion": "O 90%; stretches Al–O"}, {"frequency_cm-1": 765, "symmetry": "B1", "allowed_in": "neither Raman nor infrared", "gruneisen_parameter": 1.46, "slope_cm-1_per_GPa": 5.5, "kinetic_energy_and_motion": "O 88%; stretches Al–O"}, {"frequency_cm-1": 776, "symmetry": "A1", "allowed_in": "Raman and infrared", "gruneisen_parameter": 0.98, "slope_cm-1_per_GPa": 3.7, "kinetic_energy_and_motion": "O 88%; stretches Al–O"}, {"frequency_cm-1": 777, "symmetry": "B1", "allowed_in": "neither Raman nor infrared", "gruneisen_parameter": 1.09, "slope_cm-1_per_GPa": 4.1, "kinetic_energy_and_motion": "O 87%; stretches Al–O"}, {"frequency_cm-1": 783, "symmetry": "B1", "allowed_in": "neither Raman nor infrared", "gruneisen_parameter": 1.12, "slope_cm-1_per_GPa": 4.3, "kinetic_energy_and_motion": "O 92%; stretches Al–O"}, {"frequency_cm-1": 801, "symmetry": "A1", "allowed_in": "Raman and infrared", "gruneisen_parameter": 1.26, "slope_cm-1_per_GPa": 4.9, "kinetic_energy_and_motion": "O 85%; stretches Al–O"}, {"frequency_cm-1": 807, "symmetry": "A1", "allowed_in": "Raman and infrared", "gruneisen_parameter": 1.17, "slope_cm-1_per_GPa": 4.6, "kinetic_energy_and_motion": "O 85%, Al 15%; stretches Al–O"}, {"frequency_cm-1": 814, "symmetry": "B1", "allowed_in": "neither Raman nor infrared", "gruneisen_parameter": 1.17, "slope_cm-1_per_GPa": 4.7, "kinetic_energy_and_motion": "O 82%, Al 18%; stretches Al–O"}], "bulk_modulus_GPa": 205, "percent_change_of_axes_for_1_percent_of_volume": {"a": 0.27, "c": 0.46}}, "structure": {"cell": {"a": 5.584, "c": 22.158}, "sites": [["La", "2b", "1/3", "2/3", -0.0001], ["Al", "2a", 0, 0, 0.0149], ["Al", "2a", 0, 0, 0.2513], ["Al", "2b", "1/3", "2/3", 0.2781], ["Al", "2b", "1/3", "2/3", 0.4416], ["Al", "2b", "1/3", "2/3", 0.5612], ["Al", "2b", "1/3", "2/3", 0.7244], ["Al", "6c", 0.1673, 0.8327, 0.8593], ["Al", "6c", 0.1692, 0.8308, 0.1438], ["O", "2a", 0, 0, 0.1019], ["O", "2a", 0, 0, 0.3968], ["O", "2b", "1/3", "2/3", 0.1956], ["O", "2b", "1/3", "2/3", 0.8069], ["O", "6c", 0.1545, 0.8455, 0.6985], ["O", "6c", 0.1557, 0.8443, 0.3023], ["O", "6c", 0.1815, 0.8185, 0.5022], ["O", "6c", 0.4968, 0.5032, 0.1028], ["O", "6c", 0.4969, 0.5031, 0.9002]], "relaxed_in": "r²SCAN", "starting_structure": "a calculated one from the Materials Project"}, "ground_state": {"method": "r²SCAN", "program": "dft", "energy_above_hull_meV_per_atom": 68, "magnetic_order": "ferromagnetic", "kind_of_order_is_decided_in_this_method": false}, "notes_on_the_results": {"notes": ["If it's really a metal, free electrons largely hide the infrared lines.", "Its harmonic spectrum, by frozen waves, has a mode of 406i cm⁻¹ at M, so the crystal may distort at 0 K, and all of this is for the undistorted structure. r²SCAN can invent an imaginary mode in a magnetic metal: in our test it gave a stable ferromagnet (hcp Co) a large one, in two programs.", "The remaining notes are on the crystal's structure and ground state.", "The magnetic order is undecided, since the lowest states are too close to rank with confidence.", "A distortion to a lower symmetry strains the crystal by up to 0.6% and shifts atoms by up to 0.08 Å, which is averaged out in the structure that is given.", "The ground state's Fermi level lies about 0.8 eV above a gap of about 5.7 eV, with 2 electrons between them for every 64 atoms."]}, "run_times": {"this_property": ["r²SCAN relaxation in a fixed cell, 8 runs (64 atoms, 168 k-points, spin-polarised): from 5.9 min (5 steps) to 13 min (9 steps) on 16 vCPUs (AMD EPYC), summing to 73 min.", "r²SCAN finite-difference Γ-point phonons with their ground state, 3 runs (64 atoms, 168 k-points, spin-polarised): 9.8 to 12 h each on 16 vCPUs (AMD EPYC), summing to 32 h.", "Together these used 530 vCPU-hours."]}}